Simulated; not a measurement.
{"formula": "YMgAlS4", "space_group": "Imma", "property": "large polarons", "method": {"name": "r²SCAN, by Fröhlich's model and Feynman's solution of it, from the band masses, the Born charges and the vibrations at Γ", "program": "dft", "known_error": "In our tests on six simple semiconductors and halides, the electrons' coupling lay within 20% of the value that follows from measurements in five (listed by Devreese, arXiv:cond-mat/0004497) and was half of it in CuCl (whose measured phonon we took from memory), and holes, edges of d or f bands and compounds of Pb, Bi or Po weren't tested."}, "notes": ["Masses are in electron masses, at the polar phonons' energy from each band edge, and α is the Fröhlich coupling. The model leaves out short-range forces, which can trap a carrier whatever its α.", "Here k is in the reciprocal vectors of the cell that is given.", "The remaining notes are on the crystal's structure and ground state.", "The gap in r²SCAN is typically 20 to 30% too narrow, by our tests."], "values": {"electron_frohlich_coupling": 1.09, "electron_polaron_binding_meV": 52, "electron_polaron_mass_m_e": 0.45, "hole_frohlich_coupling": 2.1, "hole_polaron_binding_meV": 103, "hole_polaron_mass_m_e": null, "mean_longitudinal_polar_phonon_meV": 47}, "structure": {"cell": {"a": 7.511, "b": 7.547, "c": 10.607}, "sites": [["Y", "4a", 0, 0, 0], ["Mg", "4c", 0.25, 0.25, 0.25], ["Al", "4e", 0, 0.25, 0.6297], ["S", "8h", 0, 0.0063, 0.2549], ["S", "8i", 0.2427, 0.25, 0.4975]], "relaxed_in": "r²SCAN", "starting_structure": "a calculated one from the Alexandria database"}, "ground_state": {"method": "r²SCAN", "program": "dft", "energy_above_hull_meV_per_atom": 63, "magnetic_order": "none"}, "notes_on_the_results": {"notes": ["ε∞ is 5.25 and ε₀ is 11.8, and 1/ε∞ − 1/ε₀, as a mean over directions, is 0.106. The longitudinal polar modes that screen most lie between 33 and 56 meV.", "Electrons, at Γ: the conductivity mass is 0.37, and α uses ⟨√m⟩² = 0.36. Summed over the polar modes, α is 1.09, and with a mean phonon of 47 meV the length √(ħ/2mω) is 14.9 Å. The polaron is bound by 52.3 meV, and its mass is 0.45.", "Holes, at Γ: the conductivity mass is 1.3, and α uses ⟨√m⟩² = 1.3, over 2 bands. Summed over the polar modes, α is 2.10, and with a mean phonon of 47 meV the length √(ħ/2mω) is 7.7 Å. The polaron is bound by 103 meV, and its mass is 1.9. The bands' mixing, which is left out, would make the polaron heavier. By direction and band, the masses run from about 0.38 to 3.0 or more, so one mass stands for them only roughly. The band is no ellipsoid, and by a rough estimate its warping could change the polaron's mass by over a fifth. So the polaron's mass counts as no value. Another valley at a point near k = (0.29, 0, 0.21), 0.12 eV further from the gap, is left out.", "Each band within 0.12 eV of an edge is calculated out to 0.4 Å⁻¹ from it, and interpolated smoothly between the calculated directions. The conductivity mass is from the carriers' mean squared speed in those bands, by Boltzmann's weights. Their kT is set to two fifths of the phonons' energy, so that a parabolic band's current would be carried at that energy.", "For the coupling and the range of masses, a band is taken as a parabola in each direction, which understates α and the polaron's mass where it flattens further out. Where it doesn't reach the phonons' energy, the parabola is fitted where it comes nearest to that, and is rough. In the coupling, a split-off band counts by its Boltzmann factor at 300 K, or is left out if it's over 0.04 eV away and flat in some direction. A polaron's mass is the conductivity mass times the factor that Feynman's whole solution gives for the ellipsoid that best fits its band."]}, "run_times": {"this_property": ["r²SCAN DFPT Γ-point phonons, permittivity and Born charges with their ground state (14 atoms, 48 k-points, further k-points of its own for the field's response): 56 s on 16 vCPUs (Intel Xeon).", "r²SCAN single point with band energies (14 atoms, 3×3×3 k-mesh, bands at 56 k-points): 10 s on 16 vCPUs (Intel Xeon).", "r²SCAN single point with band energies, 3 runs (14 atoms, 3×3×3 k-mesh): from 11 s (bands at 10 k-points) to 13 s (bands at 19 k-points) on 4 vCPUs (Intel Xeon), summing to 37 s.", "r²SCAN single point with band energies (14 atoms, 3×3×3 k-mesh, bands at 169 k-points): 45 s on 4 vCPUs (Intel Xeon).", "Together these used 23 vCPU-minutes."]}}